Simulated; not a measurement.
{"formula": "CeTiV2O6", "space_group": "P1", "property": "magnetic ordering temperature, exchange couplings and magnons", "method": {"name": "r²SCAN+U (U = 1 eV on Ce, 1.4 eV on Ti and 1 eV on V) fit to collinear orders' energies, with a classical Monte Carlo", "program": "The DFT code and UppASD 6.0.2", "known_error": "On oxides and fluorides with a U it was mostly too low, and came within a quarter of the measured ordering temperature for 7 of 9 in our first test but only 1 of 11 in a second, where it gave 0.1 to 2 times the measured one, and it was far too high for a ferromagnetic iodide."}, "notes": ["These values belong to the calculated collinear order, which may well not be the real one, and another order would have others.", "The couplings are from the energies of collinear orders, with the relaxed crystal held. 23 runs were made, in cells of up to 40 atoms. The k-meshes have 45 to 80 points.", "The Curie–Weiss temperature is much rougher than an ordering temperature, and can have the wrong sign where couplings compete.", "With a U the couplings and magnons may still be too strong. Classical spins order too low, which can hide that in the temperature.", "An element's sites are numbered as they come in the structure.", "The remaining notes are on the crystal's structure and ground state.", "In our tests on oxides, the gap in r²SCAN with a U missed measured ones by 0.5 eV on average, and was about as often too wide as too narrow.", "r²SCAN+U can choose the wrong magnetic order, or give one to a crystal that really has none.", "With a U, an order of the d orbitals can distort a crystal far more than it really does."], "caution": "The crystal's structure or ground state is in some doubt; see the notes after the results.", "structure": {"cell": {"a": 5.271, "b": 5.29, "c": 5.642, "alpha": 117.17, "beta": 90.62, "gamma": 119.18}, "sites": [["Ce", "1a", 0, 0, 0], ["Ti", "1a", 0.5207, 0.0426, 0.5664], ["V", "1a", 0.2118, 0.4379, 0.6537], ["V", "1a", 0.722, 0.4514, 0.1758], ["O", "1a", 0.1443, 0.5958, 0.4048], ["O", "1a", 0.3777, 0.3145, 0.8635], ["O", "1a", 0.4485, 0.2618, 0.4019], ["O", "1a", 0.5526, 0.9392, 0.8678], ["O", "1a", 0.8062, 0.9498, 0.4031], ["O", "1a", 0.9327, 0.4827, 0.8635]], "relaxed_in": "r²SCAN+U (U = 1 eV on Ce, 1.4 eV on Ti and 1 eV on V)", "starting_structure": "a calculated one from the Alexandria database"}, "values": {"neel_temperature_K": null}, "ground_state": {"method": "r²SCAN+U", "program": "dft", "energy_above_hull_meV_per_atom": 75, "magnetic_order": "antiferromagnetic"}, "notes_on_the_results": {"notes": ["Because of the f moments of Ce, none of the figures below is given as a value.", "They are fitted to E = −Σ J e·e over pairs of unit vectors, so a positive J favours parallel spins. There are 16 couplings, out to 5.3 Å, which take in those of longer bonds. Of the couplings, 3 are too small to tell from none, and taken as none. The fit has no separate term for one bond within that reach, at 5.27 Å, so its coupling is either missing or taken in by others. The fit misses the energies by 0.37 meV per spin, where those energies span 14 meV per spin. So large a misfit could hide weak couplings that matter, so the results are rough. The spins are Ce 1.0, V2 3.0 and V1 2.0 μB, by the orders' net moments. Spin–orbit coupling is left out, and the functional describes the f moments of Ce badly, so what follows may be far from the truth.", "The chief couplings in meV, each with the first atom's number of such neighbours and how their spins lie: Ce–V1 −4.3 (1 at 3.13 Å, opposed), −1.1 (1 at 3.45 Å, opposed), +1.8 (1 at 3.48 Å, parallel); Ce–V2 +1.4 (1 at 3.18 Å, opposed), +1.2 (1 at 3.18 Å, parallel), +0.6 (1 at 3.18 Å, parallel), −1.4 (1 at 3.95 Å, opposed); V2–V1 +0.8 (1 at 3.76 Å, parallel), −1.9 (1 at 3.88 Å, opposed), +9.5 (1 at 3.92 Å, parallel), +1.5 (1 at 3.94 Å, opposed), −2.1 (1 at 4.00 Å, opposed); Ce–Ce +0.7 (2 at 5.27 Å, opposed).", "All of one atom's couplings add up to: Ce +7.75, V2 +14.6, V1 +20.0 meV. In such a sum each counts as positive where it favours this order. In the model, parallel spins lie 4.8 meV per spin above this order, with the structure held.", "Cooled in UppASD, the model ends in a spiral or canted state, 0.69 meV per spin below this order. That gain is 8.9% of the cooled state's energy. In that state the Ce–V2 pairs at 3.18 Å that are opposed in this order have a mean cosine of +0.37, and the V2–V1 pairs at 3.94 Å that are opposed in this order have a mean cosine of +0.60. The gain is under twice what the fit misses its own energies by, so it doesn't show which state is really lower.", "In a classical Monte Carlo (UppASD) the cooled state orders at 29 K, against 64 K in mean field. That state isn't the collinear order that was calculated. The Curie–Weiss temperature is +25 K for these classical spins.", "With the same couplings, quantum spins that all had one S would have mean-field and Curie–Weiss temperatures (S + 1)/S times as large as these classical ones. But the model's moments differ in size, and if the real spins do too, no such factor holds.", "The remaining notes are on the crystal's structure and ground state.", "The crystal's relaxation began in space group R3 with 10 atoms in the primitive cell, and didn't keep that symmetry."]}, "run_times": {"this_property": ["r²SCAN+U single point, 23 runs (spin-polarised): from 95 s (20 atoms, 80 k-points) to 12 min (40 atoms, 48 k-points) on 16 vCPUs, summing to 2.4 h.", "UppASD, classical Heisenberg Monte Carlo temperature scan with the model's ground state (6 spins and 26 couplings per cell, supercells of some thousands of spins): 37 s on 16 vCPUs (AMD EPYC).", "Together these used 39 vCPU-hours."]}}